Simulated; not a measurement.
{"formula": "Fe3Ge", "space_group": "Pm-3n", "property": "optical response and colour of a metal", "method": {"name": "r²SCAN", "program": "dft", "known_error": "In our tests on 21 metals, its reflectance near 633 nm missed the measured one by 4 percentage points in the median, but by 19 to 28 in copper, TiN and AuAl₂, and in an earlier test by 38 in VN."}, "notes": ["The spectrum is that of independent particles, without local fields or spin–orbit coupling. The free electrons' damping isn't calculated, but taken as 0.1 eV. The transitions between bands are smeared by 0.1 eV, and their lifetimes, which would smooth peaks and dips, are left out.", "A reflectance is a flat surface's at normal incidence, and the colour is that of its mirror reflection in daylight. They and ε are means over polarisations. The film is free-standing and has that mean ε, and the sunlight is AM1.5G. The sphere is far smaller than the wavelength, and a value for a range is a mean over photon energy.", "These are the figures of the magnetic order that is given, and can change much with that order. The plasma energy and colour can be far off if the moments are false.", "The lowest plasmon is taken as the first energy at which ε₁ rises through zero with an ε₂ under 2, or under 5 if that zero is sharp. The strongest peak of energy loss can lie far higher. Over 8 eV ε₁ often grazes zero, so the plasmon can be many eV wide, and another zero could have counted. Its energy hasn't been tested against measurement.", "The remaining notes are on the crystal's structure and ground state.", "r²SCAN puts the magnetic metals Cr, Fe and Co too low in energy beside many of their compounds, so one that has been made can seem unstable, most of all where that element is among its competing phases.", "r²SCAN can give a metal moments that are too large, or that the real one lacks, and can choose the wrong order."], "values": {"unscreened_plasma_energy_of_free_electrons_eV": 4.54, "lowest_plasmon_eV": 19.43, "interband_onset_eV": null, "reflectance_percent": {"450 nm": 62, "550 nm": 61, "633 nm": 63, "650 nm": 63}, "permittivity_at_633_nm": {"ε1": -4.1, "ε2": 30}, "interband_ε2": {"0.5 eV": 52, "0.75 eV": 35, "1 eV": 27, "1.25 eV": 26, "1.5 eV": 31, "2 eV": 29, "3 eV": 12, "5 eV": 6.5}, "plasmonic_quality_−ε1/ε2_at_633_nm": 0.14, "colour_CIELAB": {"L*": 83, "a*": -1, "b*": 0, "C*": 1}, "sunlight_absorbed_by_an_opaque_piece_percent": 38, "daylight_through_a_10_nm_film_percent": 16, "absorption_of_a_small_sphere_in_water_um2_per_um3": {"400 to 700 nm": 14, "700 to 1350 nm": 4.4}, "mean_interband_ε2_from_800_to_2500_nm": 31}, "structure": {"cell": {"a": 4.629}, "sites": [["Fe", "6c", 0.25, 0, 0.5], ["Ge", "2a", 0, 0, 0]], "relaxed_in": "r²SCAN", "starting_structure": "a calculated one from the Alexandria database"}, "ground_state": {"method": "r²SCAN", "program": "dft", "energy_above_hull_meV_per_atom": 6, "magnetic_order": "ferromagnetic"}, "notes_on_the_results": {"notes": ["The mean ε₁ first rises through zero at 1.12 eV, but with an ε₂ of 26 that is too damped to count as a plasmon. The lowest zero that is sharp, or has little loss, is the plasmon at 19.43 eV.", "Up to 8 eV, the mean ε₂ of the transitions between bands has a local peak of 34 at 1.7 eV. It is already over 1 at 0.3 eV, the lowest energy that is looked at, so no onset is given. A clear window, in which it stays under 1 just above the plasmon, is looked for only where the plasmon lies under 5 eV.", "The absorption of a small sphere of it in water has no strong, clear peak between 0.5 and 5 eV, but rises to 58 μm² per μm³ by 5 eV. The sphere's plasmon needs ε₁ near −3.5 and a small ε₂.", "The remaining notes are on the crystal's structure and ground state.", "The crystal lies 6 meV per atom above another structure of this formula, one from the Materials Project in space group Pm-3m."]}, "run_times": {"this_property": ["r²SCAN single point with independent-particle optics (8 atoms, 864 k-points, 135 bands, k·p interpolation between the k-points, spin-polarised): 2.0 min on 4 vCPUs (AMD EPYC)."]}}